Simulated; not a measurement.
{"formula": "Cs2ZnGe3Te8", "space_group": "P2_12_12_1", "property": "relaxed structure and ground state", "method": {"name": "HSEsol", "program": "dft", "in_general": "The crystal is relaxed with density functional theory in a plane-wave PAW code, using HSEsol, a hybrid of PBEsol with a quarter of exact exchange at short range, with spin. DFT starts from a learned potential's guess (PET-MAD or PET-OMat) where that lies near the starting structure, and from the starting structure too where the guess goes far. A few collinear magnetic orders are tried wherever a moment survives, and the relaxation keeps the starting symmetry unless such an order lowers it. All this is at 0 K, for perfectly ordered crystals, without zero-point energy, spin–orbit coupling, a Hubbard U or long-range dispersion forces. Here r²SCAN relaxes each crystal first and searches its magnetic orders. HSEsol then relaxes it again on a coarser k-mesh, and its energy is corrected to the usual mesh by the change that r²SCAN shows between the two. In HSE06, where we tested it, that leaves an error of about 2 meV per atom in an insulator, and up to 20 in a metal. Where both functionals give a crystal no moments and a gap of over 0.15 eV, and r²SCAN shows that the coarser mesh displaces its structure, that is corrected in the same way."}, "structure": {"cell": {"a": 8.179, "b": 13.127, "c": 18.7}, "sites": [["Cs", "4a", 0.2474, 0.1145, 0.4493], ["Cs", "4a", 0.2317, 0.8115, 0.3501], ["Zn", "4a", 0.0161, 0.0017, 0.156], ["Ge", "4a", 0.0085, 0.5119, 0.8483], ["Ge", "4a", 0.2273, 0.5677, 0.5189], ["Ge", "4a", 0.2452, 0.5597, 0.1762], ["Te", "4a", 0.0016, 0.8858, 0.5433], ["Te", "4a", 0.007, 0.8815, 0.7575], ["Te", "4a", 0.0236, 0.1198, 0.2712], ["Te", "4a", 0.0331, 0.1238, 0.0436], ["Te", "4a", 0.2309, 0.3732, 0.5454], ["Te", "4a", 0.2363, 0.3765, 0.3413], ["Te", "4a", 0.2384, 0.131, 0.6527], ["Te", "4a", 0.2604, 0.365, 0.1503]], "relaxed_in": "HSEsol", "starting_structure": "a measured one from the Crystallography Open Database", "before_relaxation": {"space_group": "P2_12_12_1", "cell": {"a": 8.134, "b": 13.114, "c": 18.826}, "sites": [["Cs", "4a", 0.2474, 0.1158, 0.4498], ["Cs", "4a", 0.2467, 0.8198, 0.3487], ["Zn", "4a", 0.0118, 0.0002, 0.1543], ["Ge", "4a", 0.004, 0.5141, 0.847], ["Ge", "4a", 0.2366, 0.57, 0.517], ["Ge", "4a", 0.2428, 0.5558, 0.1761], ["Te", "4a", 0.0087, 0.8841, 0.5472], ["Te", "4a", 0.0134, 0.8905, 0.7621], ["Te", "4a", 0.0201, 0.1203, 0.268], ["Te", "4a", 0.0296, 0.1245, 0.0426], ["Te", "4a", 0.2394, 0.3754, 0.5457], ["Te", "4a", 0.2402, 0.3736, 0.3427], ["Te", "4a", 0.2434, 0.1342, 0.6518], ["Te", "4a", 0.2457, 0.3614, 0.1473]]}}, "values": {"volume_Å3_per_atom": 35.85, "density_g_per_cm3": 5.19, "formation_energy_eV_per_atom": -0.476, "magnetic_order": "none"}, "measured": ["Measured at an unlisted temperature: a = 8.134 Å, b = 13.114 Å and c = 18.826 Å (Morris et al., Chemistry of Materials, 2013; COD 4001808). The relaxed volume is the same. In the measured cell, the relaxed fractional coordinates put every atom within 0.17 Å of its measured place."], "notes_on_the_results": {"notes": ["Relaxed Cs₂ZnGe₃Te₈: space group P2_12_12_1, 56 atoms in the primitive cell, 35.85 Å³ per atom, 5.19 g/cm³", "Neighbours: Cs1 has 9 Te at 3.80 to 4.23 Å. Cs2 has 10 Te at 3.78 to 4.63 Å, 1 Cs at 4.39 Å, 3 Ge (1 at 4.49, 1 at 4.64 and 1 at 4.75 Å) and 1 Zn at 4.55 Å [1 more Te at 4.88 Å]. Zn has 4 Te (1 at 2.64, 2 at 2.65 and 1 at 2.66 Å) [ZnTe₄ tetrahedron, angles 101 to 116°]. Ge1, Ge2 and Ge3 have 4 Te at 2.53 to 2.62 Å [GeTe₄ tetrahedron, angles 99 to 117°]. Te1 and Te5 have 2 Ge at 2.60 to 2.62 Å (81 to 100° apart) and 3 Cs at 3.84 to 4.23 Å. Te2 and Te8 have 2 Ge at 2.59 to 2.62 Å (81 to 97° apart) and 2 Cs at 3.94 to 4.21 Å. Te3 has 1 Ge at 2.53 Å, 1 Zn at 2.65 Å (Ge–Te–Zn 96°) and 3 Cs (1 at 3.80, 1 at 3.98 and 1 at 4.63 Å). Te4 has 1 Ge at 2.54 Å, 1 Zn at 2.65 Å (Ge–Te–Zn 98°) and 3 Cs (1 at 3.83, 1 at 4.01 and 1 at 4.19 Å). Te6 has 1 Ge at 2.55 Å, 1 Zn at 2.64 Å (Ge–Te–Zn 106°) and 1 Cs at 3.99 Å. Te7 has 1 Ge at 2.55 Å, 1 Zn at 2.66 Å (Ge–Te–Zn 101°) and 2 Cs at 3.78 and 3.81 Å. The shortest Ge–Ge distance is 3.39 Å and Zn–Ge 3.87 Å.", "Formation energy: −0.476 eV per atom, from bcc Cs (space group Im-3m), hcp Zn (space group P6_3/mmc), Ge (space group Fd-3m) and trigonal Te (space group P3_121).", "Magnetism: no moments.", "r²SCAN had relaxed the crystal to 38.28 Å³ per atom.", "Band gap (HSEsol): no result, since the search for the band edges couldn't be completed."]}, "run_times": {"this_calculation": ["The learned potential PET-MAD, first guess at the structure, which DFT may not use (56 atoms): 23 s on 4 vCPUs (AMD EPYC).", "r²SCAN single point, 4 runs (56 atoms): from 74 s to 3.0 min (both of those: 32 k-points) on 16 vCPUs, summing to 7.7 min.", "r²SCAN single point, 2 runs (56 atoms, 2 k-points): 27 to 44 s each on 4 vCPUs.", "r²SCAN relaxation, 4 runs (56 atoms): from 56 s (2 k-points, 10 steps) to 8.7 min (12 k-points, 10 steps) on 16 vCPUs, summing to 17 min.", "HSEsol relaxation (56 atoms, 2 k-points, 8 steps): 47 min on 32 vCPUs (AMD EPYC).", "HSEsol single point (56 atoms, 2 k-points): 7.0 min on 32 vCPUs (AMD EPYC).", "r²SCAN single point with band energies, 2 runs (56 atoms, 12 k-points): 2.3 min (bands at 39 k-points) and 2.5 min (bands at 12 k-points) on 16 vCPUs.", "HSEsol single point with band energies, unfinished (56 atoms, 4 k-points, bands at 1 k-point): 10 h on 32 vCPUs (Intel Xeon).", "Together these used 357 vCPU-hours."]}}